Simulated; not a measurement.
{"formula": "Rb2Li14Pb3O14", "space_group": "Immm", "property": "point defect", "of": {"defect": "Li on Rb's site"}, "method": {"name": "r²SCAN supercell at one k-point, searched from several starting structures in PBEsol, relaxed in VASP, given its energies by single points in our DFT code, corrected for its size, and set against HSE06's band edges", "program": "VASP 6.6.1 for the supercells' structures, with our DFT code for their energies, our DFT code for the band edges and the permittivity, and pydefect 0.10.1 for the correction", "known_error": "This sort of defect wasn't checked systematically, but donors' levels deeper than 0.1 eV were 0.4 eV from measured ones on average, and anion vacancies' 0.6 eV; formation energies were 0.5 eV off for Schottky and Frenkel pairs, nearly all in halides, and a like calculation of neutral oxygen vacancies was 0.8 eV off. All those tests but the oxygen vacancies' had VASP's energies for the supercells, and not our DFT code's. The cells weren't relaxed again in our DFT code, which would usually change the energies only slightly."}, "notes": ["Charges from +2 to −2 were calculated, in a supercell of 132 atoms whose images lie 10.8 Å apart. There, at one mean-value k-point, away from Γ, VASP relaxed 16 defect structures with PBEsol, and then, with r²SCAN, the best at each charge that the defect held. A relaxation stops, often at its first step in the second functional, once it is predicted to gain under 4 meV more in the first or 8 meV in the second, and that gain is counted. One that runs out of steps may have up to 50 meV left. The size correction (after Kumagai and Oba) uses a static permittivity of 8.5 to 14.4 by axis.", "O₂ is taken as no richer than at 1000 K and 1 bar, and all else is at 0 K.", "An electron that might trap itself beside it wasn't sought. Only the nearest neighbours are listed, so longer bonds may be left out. In such a compound of Pb, HSE06's gap may be too wide as well as too narrow, and the levels' depths err with it. The edges' error also passes into the formation energies of charged states, and of those with a shallow or localised carrier.", "The remaining notes are on the crystal's structure and ground state.", "The gap in r²SCAN is typically 20 to 30% too narrow, by our tests."], "caution": "Some of these results are doubtful; see the notes after them.", "structure": {"cell": {"a": 7.27, "b": 7.958, "c": 12.837}, "sites": [["Rb", "4e", 0.2671, 0, 0], ["Li", "4g", 0, 0.3421, 0], ["Li", "8l", 0, 0.3547, 0.2688], ["Li", "16o", 0.2273, 0.344, 0.1345], ["Pb", "2c", 0.5, 0.5, 0], ["Pb", "4i", 0, 0, 0.228], ["O", "4f", 0.2048, 0.5, 0], ["O", "8l", 0, 0.187, 0.3728], ["O", "8l", 0, 0.2184, 0.1289], ["O", "8m", 0.2915, 0, 0.2497]], "relaxed_in": "r²SCAN", "starting_structure": "a calculated one from the Materials Project"}, "values": {"host_band_gap_eV": 3.42, "stable_charges": null, "transition_levels": null, "formation_energy_with_fermi_level_at_valence_band_top_eV": {"0": 0.79}, "formation_energy_with_fermi_level_in_mid_gap_eV": 0.79, "growth_for_these_energies": {"favours_the_defect": "most", "chemical_potentials_from_elements_at_0_K_eV": {"Li": -2.41, "Rb": -1.99}, "in_equilibrium_with": ["solid Li₄PbO₄ from the Materials Project", "solid Li₈PbO₆ from the Materials Project"]}, "opposite_growth": {"chemical_potentials_from_elements_at_0_K_eV": {"Li": -2.31, "Rb": -1.36}, "in_equilibrium_with": ["solid Rb₂Li₂PbO₄ from Alexandria", "solid Li₂O from the Materials Project"], "adds_to_formation_energy_eV": 0.53}}, "ground_state": {"method": "r²SCAN", "program": "our DFT code", "energy_above_hull_meV_per_atom": 0, "magnetic_order": "none"}, "notes_on_the_results": {"notes": ["Aligned by the mean electrostatic potential, HSE06's valence-band top lies 0.65 eV below r²SCAN's, and its conduction-band bottom 0.22 eV above r²SCAN's, whose gap is 2.55 eV with the supercell's settings. These values leave out spin–orbit coupling, which widens the ground state's gap by 0.02 eV. Unless it is said below, a deep level stays put while those edges move, so its depth changes by that edge's shift.", "The formation energies and levels are from single points in our DFT code with r²SCAN, at the same k-point, on the structures that VASP relaxed: the perfect cell's and the defect's at charges of +2 and 0, and also as the trapped hole distorts it. The elements' energies are our DFT code's too, as the chemical potentials are. The structures, the spins, the orbitals that decide which states count and the relaxation that follows a capture are VASP's. So are r²SCAN's own gap and band edges above, and the energy by which the perfect crystal traps a carrier, which therefore compares only roughly with the energies here.", "At a charge of 0, it has 4 O at 1.99 to 2.64 Å, 4 Li at 2.50 to 3.12 Å and 2 Pb at 3.01 Å, where Rb had 10 O at 3.09 to 3.43 Å, 10 Li at 3.25 to 3.61 Å, 1 Rb at 3.39 Å and 2 Pb at 3.51 Å (of which 1 Rb is now 4.25 Å away, 6 Li are now 3.63 to 4.57 Å away and 6 O are now 3.64 to 4.58 Å away), and lies 1.5 Å off the site. At a charge of +1 the defect has the localised hole. 78% of its orbital is on one O. The O's 4 bonds to Li, of 1.93 Å, lengthen by between 0.06 and 0.10 Å, and its bond to Pb, of 2.13 Å, lengthens by 0.19 Å.", "At a charge of +2 it or the atoms near it can rearrange, but the best such structure that was found misses being stable by 0.12 eV where it comes nearest: it has 4 O at 2.02 to 2.08 Å, 3 Li at 2.49 to 3.07 Å and 2 Pb at 3.05 Å, where Rb had 10 O at 3.09 to 3.43 Å, 10 Li at 3.25 to 3.61 Å, 1 Rb at 3.39 Å and 2 Pb at 3.51 Å (of which 1 Rb is now 4.22 Å away, 7 Li are now 3.58 to 4.57 Å away and 6 O are now 3.56 to 4.57 Å away), and lies 1.5 Å off the site, and 2 O atoms have moved 0.9 to 1.0 Å towards the defect's site, and two O have formed a bond of 1.55 Å.", "The following capture's numbers are only for information, and aren't settled, since the energy of one of its two charges isn't. At a charge of +1 the defect can capture an electron from the conduction-band bottom, which frees 2.78 eV. The atoms then move, by 2.9 amu^½ Å in mass-weighted distance, and give 1.09 eV to phonons, so the emission peaks at 1.69 eV. Of that relaxation, 0.33 eV is the correction for the cell's size, mostly for the ions' polarisation beyond it. The motion and its forces are only those within the cell. By the forces that set off that motion, the phonons' mean energy is 60 meV, and so the Huang–Rhys factor is 18. That makes the band 0.60 eV wide at half its height in the cold, and 0.67 eV at 300 K. The two states' parabolas cross 0.65 eV up, which is the classical barrier to capture without light. Any error in HSE06's gap passes into these energies.", "A hole traps itself beside it by 0.66 eV, and in the perfect crystal by 0.61 eV, both by VASP, so the defect hardly binds it, and the energy and levels at a charge of +1 aren't counted.", "These numbers aren't settled, and are only for information. With the Fermi level at the valence-band top, the formation energy came out at 0.27 eV at a charge of +2 and 0.15 eV at +1. A localised carrier's energy is from an orbital of the distorted cell without it, and moves with its band edge from r²SCAN to HSE06. Counted from the valence-band top, the runs put the level (+1/0) at 0.64 eV.", "With two or more holes, this defect may have a lower structure than the search found, since the atoms around it can then bond or move in more ways than were tried. So the values that this is likeliest to change aren't given, and the others are for the structures that were found."]}, "run_times": {"this_property": ["Our DFT code, r²SCAN single point (33 atoms, 32 k-points): 19 s on 4 vCPUs (AMD EPYC).", "Our DFT code, HSE06 single point with band energies (33 atoms, 32 k-points, bands at 2 k-points): 2.3 min on 16 vCPUs (AMD EPYC).", "Our DFT code, r²SCAN single point with band energies (33 atoms, 4×4×4 k-mesh, bands at 4 k-points): 7 s on 16 vCPUs (AMD EPYC).", "Our DFT code, r²SCAN DFPT Γ-point phonons, permittivity and Born charges with their ground state (33 atoms, 48 k-points, further k-points of its own for the field's response): 89 s on 16 vCPUs (AMD EPYC).", "pydefect, finite-size charge corrections, 22 runs: 2 to 14 s each on 4 vCPUs, summing to 1.8 min.", "Our DFT code, r²SCAN single point, 4 runs (132 atoms, 1 k-point): from 34 s to 50 s on 4 vCPUs (Intel Xeon), summing to 2.8 min.", "Our DFT code, r²SCAN single point with band energies (33 atoms, 4×4×4 k-mesh, bands at 14 k-points): 33 s on 4 vCPUs (Intel Xeon).", "Its runs, timed or not, include those on the perfect crystal, and any on an element, but not those behind its hull of competing phases."]}}